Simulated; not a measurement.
{"formula": "Ce3Rh3Si2", "space_group": "Pnma", "property": "relaxed structure and formation energy", "method": {"name": "r²SCAN", "program": "dft", "known_error": "On alloys and other crystals with few anions or none in our tests, it missed measured formation enthalpies by 0.05 eV per atom and volumes by 1.5% on average. Its competing phases and elements may have used any of our builds. Put on one zero, their energies agreed within 0.13 meV per atom in nine of ten, but about one magnetic run in fifty ended in another state."}, "notes": ["A learned potential took the relaxation's first steps, and DFT finished it. No distortion of lower symmetry was looked for, except any that an order of spins or orbitals brings, so the crystal may be unstable against one.", "The hull is built from a list of measured and predicted phases of these elements, in the same method. Most of those were relaxed by a learned potential and then loosely by DFT, which in a few left the potential's cell as it was.", "In our tests the cohesive energies of 22 transition metals missed by 0.4 eV per atom on average, and a compound carries its elements' errors in proportion.", "The states at the Fermi level are averaged over about 0.1 eV.", "A label such as Ce1 counts that element's sites, in the structure's order.", "The formation energy is relative to fcc Ce, fcc Rh and diamond Si.", "Our list of phases has no other structure of this formula, so none was compared.", "r²SCAN leaves the 4f electron of trivalent Ce at the Fermi level, which can make an insulator a metal. A partly filled 4f shell has several states in r²SCAN, and a calculation can end in one that is up to 0.1 eV per atom above the lowest.", "r²SCAN can give a metal moments that are too large, or that the real one lacks, and can choose the wrong order.", "The moment on Ce is the spin alone, without the orbital moment, which opposes the spin and is usually larger."], "caution": "Some of these results are doubtful; see the notes after them.", "values": {"formation_energy_eV_per_atom": -0.965, "energy_above_hull_meV_per_atom": 10, "cohesive_energy_eV_per_atom": 5.66, "band_gap_eV": 0.0, "states_at_fermi_level_per_eV_per_atom": 1.07, "unenhanced_sommerfeld_coefficient_mJ_per_K2_per_mol_of_atoms": 2.52, "density_g_per_cm3": 7.92, "volume_Å3_per_atom": 20.58, "magnetic_order": "ferromagnetic", "kind_of_order_is_decided_in_this_method": false, "net_moment_μB_per_formula_unit": 2.84, "dimensions_of_bonding": 3, "is_polar": false, "nearest_neighbours_Å": {"Rh–Si": 2.39, "Ce–Rh": 2.81}, "neighbours": {"Ce1": "5 Rh at 2.81 to 3.40 Å, 4 Si (2 at 3.12 and 2 at 3.19 Å) and 6 Ce (2 at 3.57, 2 at 3.84 and 2 at 3.85 Å)", "Ce2": "7 Rh at 2.97 to 3.46 Å, 4 Si at 3.09 to 3.37 Å and 4 Ce at 3.57 to 3.85 Å", "Rh1": "2 Si at 2.59 Å and 7 Ce at 2.81 to 3.40 Å", "Rh2": "3 Si (1 at 2.39, 1 at 2.42 and 1 at 2.44 Å), 1 Rh at 2.93 Å and 6 Ce at 2.97 to 3.46 Å [2 more Rh at 3.37 Å]", "Si": "4 Rh at 2.39 to 2.59 Å and 5 Ce at 3.09 to 3.19 Å [1 more Ce at 3.37 Å]"}, "shortest_distances_of_other_pairs_Å": {"Si–Si": 3.87}, "lowest_mixture_of_other_formulas": [{"formula": "Ce4Rh4Si3", "space_group": "C2/c", "share_of_atoms": 0.917, "formation_energy_eV_per_atom": -0.992, "structure_is_from": "the Materials Project"}, {"formula": "CeRh", "space_group": "Cmcm", "share_of_atoms": 0.083, "formation_energy_eV_per_atom": -0.794, "structure_is_from": "the Materials Project"}], "energy_above_that_mixture_meV_per_atom": 10}, "structure": {"cell": {"a": 7.737, "b": 14.867, "c": 5.724}, "sites": [["Ce", "4c", 0.1609, 0.25, 0.1161], ["Ce", "8d", 0.0276, 0.1078, 0.6468], ["Rh", "4c", 0.3157, 0.25, 0.5602], ["Rh", "8d", 0.1595, 0.037, 0.0984], ["Si", "8d", 0.1283, 0.5974, 0.857]], "relaxed_in": "r²SCAN", "before_relaxation": {"source": "a calculated one from the Materials Project", "space_group": "Pnma", "cell": {"a": 7.727, "b": 14.88, "c": 5.656}, "sites": [["Ce", "4c", 0.1626, 0.25, 0.1183], ["Ce", "8d", 0.0271, 0.1078, 0.6437], ["Rh", "4c", 0.3113, 0.25, 0.5812], ["Rh", "8d", 0.1629, 0.0363, 0.0951], ["Si", "8d", 0.1257, 0.6012, 0.8558]]}}, "notes_on_the_results": {"notes": ["The relaxed crystal is itself among the listed phases, one from the Materials Project, and the Materials Project or the COD lists a sample in its space group.", "The magnetic order is undecided, since the lowest states are too close to rank with confidence.", "A distortion to a lower symmetry shifts atoms by up to 0.02 Å, which is averaged out in the structure that is given."]}, "run_times": {"relaxation_and_ground_state": ["The learned potential PET-MAD, first guess at the structure, which DFT may not use (32 atoms): 16 s on 4 vCPUs (AMD EPYC).", "r²SCAN single point, 3 runs (32 atoms, spin-polarised): from 6.3 min (105 k-points, light settings) to 7.9 min (18 k-points) on 16 vCPUs (AMD EPYC), summing to 21 min.", "r²SCAN single point, 4 runs (32 atoms, spin-polarised): from 9.8 min (105 k-points, light settings) to 87 min (140 k-points) on 32 vCPUs, summing to 2.4 h.", "r²SCAN relaxation (32 atoms, 60 k-points, spin-polarised, 8 steps): 43 min on 16 vCPUs (Intel Xeon).", "r²SCAN single point, 58 runs: from 29 s (32 atoms, 105 k-points, light settings) to 10 min (64 atoms, 70 k-points, spin-polarised) on 16 vCPUs, summing to 3.6 h.", "r²SCAN single point, with its SCF unconverged, 2 runs (32 atoms, spin-polarised): 16 min (105 k-points, light settings) and 18 min (140 k-points) on 16 vCPUs (AMD EPYC).", "r²SCAN relaxation, 4 runs (spin-polarised): from 4.0 min (32 atoms, 60 k-points, 5 steps) to 8.6 min (64 atoms, 70 k-points, 5 steps) on 16 vCPUs (AMD EPYC), summing to 25 min.", "r²SCAN single point with band energies (32 atoms, 140 k-points, bands at 131 k-points, spin-polarised): 6.8 min on 16 vCPUs (AMD EPYC).", "Together these used 171 vCPU-hours."]}}